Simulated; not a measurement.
{"formula": "AgRhTe4", "space_group": "P2/m", "property": "band gap", "method": {"name": "HSE06, without phonons or spin–orbit coupling, but for the values that name the coupling", "program": "dft", "known_error": "In our tests HSE06 closed several narrow gaps, of up to 0.3 eV, and an optical one of 0.75 eV. A zero can also be false where the real crystal has a lower symmetry."}, "notes": ["The calculation keeps the crystal's symmetry, so it could miss a gap that needs orbitals or charges to order, or atoms to pair."], "structure": {"cell": {"a": 5.224, "b": 4.067, "c": 7.395, "beta": 88.71}, "sites": [["Ag", "1a", 0, 0, 0], ["Rh", "1f", 0, 0.5, 0.5], ["Te", "2m", 0.2811, 0, 0.6198], ["Te", "2n", 0.2387, 0.5, 0.1798]], "relaxed_in": "r²SCAN+rVV10", "starting_structure": "a calculated one from the Alexandria database"}, "values": {"band_gap_eV": 0.0, "band_gap_with_spin_orbit_eV": 0.0}, "ground_state": {"method": "r²SCAN+rVV10", "program": "dft", "energy_above_hull_meV_per_atom": 29, "band_gap_eV": 0.0, "band_gap_with_spin_orbit_eV": 0.0, "magnetic_order": "none"}, "notes_on_the_results": {"notes": ["When HSE06 is made self-consistent with spin–orbit coupling, there is still no gap."]}, "run_times": {"this_property": ["HSE06 single point with band energies (6 atoms, 96 k-points, bands at 11 k-points): 2.4 min on 16 vCPUs (AMD EPYC).", "HSE06 single point (6 atoms, 96 k-points): 57 s on 16 vCPUs (AMD EPYC).", "r²SCAN+SOC single point with band energies (6 atoms, 180 k-points, with a search for the band edges over many further k-points): 17 s on 16 vCPUs (AMD EPYC).", "HSE06+SOC single point with band energies (6 atoms, 96 k-points, bands at 3 k-points): 2.5 min on 16 vCPUs (AMD EPYC).", "r²SCAN single point, 2 runs (6 atoms): 7 s (60 k-points) and 30 s (560 k-points) on 4 vCPUs (AMD EPYC).", "r²SCAN single point with band energies (6 atoms, 280 k-points, bands at 387 k-points): 10 s on 16 vCPUs (AMD EPYC).", "Together these used 1.7 vCPU-hours."]}}